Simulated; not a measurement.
{"formula": "Tl2AlF5", "space_group": "Cmcm", "property": "surface energy and band edges", "of": {"face": "(0 1 0)", "termination": "half a plane of Tl, with F at 0.40 Å beneath it as cut"}, "method": {"name": "r²SCAN on a slab, with HSE06 for the band edges that are marked so", "program": "dft", "known_error": "In our tests on ten faces, ionisation energies were on average 0.4 eV off in HSE06 and 0.8 in r²SCAN, and up to 1.1 and 1.7 too low (MgO), and seven faces' affinities 0.3 and 0.4 eV off on average, and up to 0.9 and 1.2; the surface energy is untested."}, "notes": ["The cut leaves half of one plane on each side, and a face that ends in a whole plane can have very different values.", "The cut breaks 30.4 Tl–F (2.93 to 3.10 Å) bonds per nm², for the two new faces together.", "The slab is bare and stoichiometric. A learned potential (PET-OMat) chose its cut and starting positions, from which r²SCAN relaxed it, with its middle held. A reconstruction may have been missed.", "The remaining notes are on the crystal's structure and ground state.", "Without spin–orbit coupling, the gap in r²SCAN of a halide of Tl or Pb is typically about 10% too narrow.", "With spin–orbit coupling a gap in r²SCAN is usually too narrow, so it needn't be nearer the real one than the gap without."], "caution": "Some of these results are doubtful; see the notes after them.", "structure": {"cell": {"a": 8.831, "b": 8.831, "c": 7.456}, "sites": [["Tl", "8g", 0.2494, 0.252, 0.25], ["Al", "4a", 0, 0, 0], ["F", "4c", 0, 0.0042, 0.25], ["F", "8e", 0.203, 0, 0], ["F", "8f", 0, 0.203, 0.5048]], "relaxed_in": "r²SCAN", "starting_structure": "a measured one from the Crystallography Open Database", "slab": {"atoms": 80, "thickness_A": 22.1, "surface_cell": {"a": 7.46, "b": 8.83, "gamma": 90.0}}}, "values": {"surface_energy_J_per_m2": 0.17, "ionisation_energy_eV": 6.46, "electron_affinity_eV": 2.2, "ionisation_energy_hse06_eV": 6.83, "electron_affinity_hse06_eV": 1.92, "gap_at_face_eV": 4.25, "tensile_surface_stress_averaged_over_directions_N_per_m": 0.3, "outer_atoms_move_out_from_slab_middle_A": {"Tl": -0.29}}, "ground_state": {"method": "r²SCAN", "program": "dft", "energy_above_hull_meV_per_atom": 12, "magnetic_order": "none"}, "notes_on_the_results": {"notes": ["The values leave out spin–orbit coupling, which takes the crystal's gap from 4.25 to 4.11 eV, and can move both band edges.", "Another cut of this face, which the learned potential puts about as low or lower, wasn't calculated to the end or failed a check.", "The remaining notes are on the crystal's structure and ground state.", "The crystal's relaxation moved far from the starting structure.", "Its volume ends 6% smaller and its cell's b ends 12% shorter than in the measured structure from which it began, which is beyond the usual error.", "The crystal's structure is within 0.1 Å of space group P4/mmm."]}, "run_times": {"this_property": ["The learned potential PET-OMat, first guess at the structure, which DFT may not use (16 atoms): 10 s on 4 vCPUs (AMD EPYC).", "The learned potential PET-OMat, screening and relaxations of candidate slabs, 3 runs (at most 128 atoms): from 52 s (1 face) to 13 min (12 faces) on 16 vCPUs, summing to 16 min.", "r²SCAN relaxation in a fixed cell, 9 runs (cell with vacuum): from 17 s (48 atoms, 6 k-points, 4 steps) to 38 s (48 atoms, 6 k-points, 11 steps) on 16 vCPUs (Intel Xeon), summing to 4.1 min.", "r²SCAN single point, 9 runs (cell with vacuum): from 9 s (32 atoms, 12 k-points) to 29 s (80 atoms, 9 k-points) on 16 vCPUs (Intel Xeon), summing to 2.7 min.", "r²SCAN single point, 7 runs: from 16 s (16 atoms, 48 k-points) to 57 s (48 atoms, 4 k-points, cell with vacuum) on 4 vCPUs (Intel Xeon), summing to 4.2 min.", "r²SCAN single point with band energies, 4 runs (bands at 16 k-points, cell with vacuum): from 41 s (48 atoms, 12 k-points) to 69 s (80 atoms, 9 k-points) on 16 vCPUs (Intel Xeon), summing to 3.5 min.", "r²SCAN single point with band energies, 2 runs (16 atoms, bands at 1 k-point): 12 s (3×3×3 k-mesh) and 15 s (32 k-points) on 4 vCPUs (Intel Xeon).", "HSE06 single point with band energies (16 atoms, 3×3×3 k-mesh, bands at 1 k-point): 18 s on 16 vCPUs (AMD EPYC).", "HSE06 single point, 4 runs (4 k-points, cell with vacuum): from 24 s (32 atoms) to 1.7 min (48 atoms) on 16 vCPUs (Intel Xeon), summing to 5.0 min.", "Together these used 8.6 vCPU-hours.", "These runs were for 5 cuts of its faces together."]}}